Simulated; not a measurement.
{"formula": "K2MnTiS4", "space_group": "Fddd", "property": "refractive index and optical absorption", "method": {"name": "r²SCAN+rVV10 by independent particles, moved to HSE06's gap, without excitons, local fields, phonons or spin–orbit coupling", "program": "dft", "known_error": "We have no test on magnets, and in our tests on 54 other crystals with direct gaps over 1.2 eV, it missed the refractive index measured below the gap by 3% on average."}, "notes": ["In a magnet one shift for all transitions is crude, and those within an ion's own shell, which colour many such crystals, are missing.", "The onsets share the error of HSE06's gap. In our tests on 44 magnetic insulators of 3d metals, HSE06 missed the measured gap, mostly an edge of absorption, by 0.7 eV on average, and was usually too wide.", "Coordinates of k are in the reciprocal axes of the conventional cell.", "The remaining notes are on the crystal's structure and ground state.", "Without a U, the gap in r²SCAN+rVV10 of a compound with moments on an open d shell can be several times too narrow.", "r²SCAN+rVV10 can choose the wrong magnetic order, or give one to a crystal that really has none."], "structure": {"origin_choice": 2, "cell": {"a": 5.766, "b": 12.969, "c": 22.734}, "sites": [["K", "16g", 0.125, 0.125, 0.3033], ["Mn", "8a", 0.125, 0.125, 0.125], ["Ti", "8b", 0.125, 0.125, 0.625], ["S", "32h", 0.1141, 0.2737, 0.8205]], "relaxed_in": "r²SCAN+rVV10", "starting_structure": "a calculated one from the Alexandria database"}, "values": {"refractive_index_at_long_wavelengths": 2.1, "electronic_permittivity": 4.42, "refractive_index_at_589_nm": 2.24, "refractive_index_at_589_nm_by_polarisation": {"along a": 2.39, "along b": 2.17, "along c": 2.15}, "birefringence_at_long_wavelengths": 0.215, "birefringence_at_589_nm": 0.241, "abbe_number": null, "onset_of_direct_absorption_at_1_per_μm_eV": 2.6, "onset_above_band_gap_eV": 0.51, "onset_of_direct_absorption_at_10_per_μm_eV": 3.53, "direct_absorption_at_589_nm_per_μm": 0, "efficiency_of_an_ideal_solar_cell_0.5_μm_thick_by_direct_absorption_percent": 7.0}, "ground_state": {"method": "r²SCAN+rVV10", "program": "dft", "energy_above_hull_meV_per_atom": 51, "magnetic_order": "antiferromagnetic"}, "notes_on_the_results": {"notes": ["Every transition is moved up by 1.11 eV, which makes the least direct gap 2.60 eV, as in HSE06. The band gap in HSE06 is 2.08 eV, and without phonons nothing is absorbed between the two.", "The transition across r²SCAN+rVV10's least direct gap, at a point near k = (0.27, 0, 0), is weak: its Kane energy 2|p|²/m is 0.09 eV, as a mean over polarisations (0.00 along a, 0.11 along b and 0.16 along c). The first transition at that point whose mean Kane energy is 1 eV or more lies 2.66 eV higher.", "Some polarisation reaches 1 per μm at 2.60 eV, and at 2.69 eV all of them do, a spread of 0.09 eV. By axis, it is first reached at 2.69 eV along a, 2.60 eV along b and 2.60 eV along c.", "Up to 10 eV, the mean ε₂, smoothed by 0.1 eV, has 5 peaks, of which the lowest in energy and the most prominent are 0.64 at 2.7 eV, 4.4 at 4.1 eV, 5.2 at 5.2 eV and 4.7 at 6.3 eV.", "The mean index rises by 0.1898 from 656 to 486 nm, for an Abbe number of 6.5, which doesn't count, since the crystal absorbs at or near those wavelengths.", "Sunlight (AM1.5G) offers 12.8 mA/cm² above the band gap of 2.08 eV, of which a film 500 nm thick on a mirror, with no reflection at its front, absorbs 4.3 by direct transitions. With only the radiative loss of a perfect absorber with that gap, a film's efficiency would be 7.0%. With so indirect a gap a real film also absorbs with a phonon's help, as silicon does, and could be far more efficient."]}, "run_times": {"this_property": ["HSE06 single point with band energies (16 atoms, 24 k-points, bands at 2 k-points, spin-polarised): 88 s on 16 vCPUs (Intel Xeon).", "r²SCAN+rVV10 single point with independent-particle optics (16 atoms, 120 k-points, 166 bands, k·p interpolation between the k-points, spin-polarised): 1.8 min on 16 vCPUs (Intel Xeon).", "r²SCAN+rVV10 single point with independent-particle optics (16 atoms, 120 k-points, 1 k-point for the optics, 45 empty bands, spin-polarised): 79 s on 16 vCPUs (Intel Xeon).", "Together these used 73 vCPU-minutes."]}}